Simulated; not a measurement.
{"formula": "Cu14ZnGa", "space_group": "Amm2", "property": "plasma frequency and Fermi velocity", "method": {"name": "r²SCAN", "program": "The DFT code and BoltzTraP2 26.3.1", "known_error": "In our tests on 28 metals, its plasma frequencies missed the measured ones by 13% in the median and were mostly too high, most of all in the magnets Fe and FeSn, at 1.7 and 2.6 times the measured."}, "notes": ["BoltzTraP2 interpolated the bands from 9933 irreducible k-points. The sums over the Fermi surface are at 300 K, without spin–orbit coupling. The plasma frequency is Drude's, unscreened. All electrons are taken to have one mean free path λ, which isn't calculated. Correlations that make electrons heavier are left out."], "structure": {"cell": {"a": 8.329, "b": 5.155, "c": 8.758}, "sites": [["Cu", "2a", 0, 0, 0], ["Cu", "2a", 0, 0, 0.4997], ["Cu", "4c", 0.2473, 0, 0.1692], ["Cu", "4c", 0.2465, 0, 0.6693], ["Cu", "4d", 0, 0.2498, 0.2501], ["Cu", "4e", 0.5, 0.2498, 0.5908], ["Cu", "8f", 0.2466, 0.2496, 0.9204], ["Zn", "2b", 0.5, 0, 0.8412], ["Ga", "2b", 0.5, 0, 0.3411]], "relaxed_in": "r²SCAN", "starting_structure": "a calculated one from the Alexandria database"}, "values": {"plasma_frequency_eV": 7.32, "rms_fermi_velocity_1e5_m_per_s": 8.95, "resistivity_times_mean_free_path_1e-16_ohm_m2": 8.73, "lowest_plasma_frequency_eV": 7.13, "highest_plasma_frequency_eV": 7.43, "resistivity_times_mean_free_path_along_best_axis_1e-16_ohm_m2": 8.51, "resistivity_times_mean_free_path_along_worst_axis_1e-16_ohm_m2": 9.01}, "ground_state": {"method": "r²SCAN", "program": "dft", "energy_above_hull_meV_per_atom": 20, "magnetic_order": "none"}, "notes_on_the_results": {"notes": ["The plasma frequency is 7.43 eV along a, 7.40 along b and 7.13 along c, with a root mean square of 7.32. On their own k-mesh, these sums have 0.30 states per eV and atom at the Fermi level.", "The resistivity times λ is 8.51 × 10⁻¹⁶ Ω m² along b, 8.69 along a and 9.01 along c, with a harmonic mean of 8.73."]}, "run_times": {"this_property": ["r²SCAN single point with band energies, 37 runs (16 atoms, 256 k-points): from 33 s (bands at 320 k-points) to 4.2 min (bands at 523 k-points) on 16 vCPUs, summing to 65 min.", "BoltzTraP2, band interpolation and Boltzmann transport, 4 runs (16 atoms, 7 bands): from 8 s (78 irreducible k-points) to 19 s (1,248 irreducible k-points) on 4 vCPUs (AMD EPYC), summing to 58 s.", "BoltzTraP2, band interpolation and Boltzmann transport, 2 runs (16 atoms, 7 bands): 45 s (3,376 irreducible k-points) and 5.0 min (9,933 irreducible k-points) on 32 vCPUs.", "Together these used 20 vCPU-hours."]}}